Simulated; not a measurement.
{"material": "amorphous Si₆₆B₂₉Al₅ oxide", "family": "silicate glasses and oxynitrides", "design": {"base": "Si", "second": "B", "second_percent": 29, "third": "Al", "third_percent": 5, "fourth": null, "fourth_percent": 0, "nitrogen": 0}, "nominal_atomic_percent": {"Al": 1.77, "B": 10.25, "O": 64.66, "Si": 23.32}, "method": "One cell of this glass, which learned potentials quenched from the melt and DFT then relaxed. One cell's values scatter about the glass's. Springs kept the hot anions from pairing. So fast a quench leaves more disorder than a real glass has, and the composition may really crystallise or unmix. VASP then calculated the cells in r²SCAN+rVV10 at one k-point, without spin. A cell counts as relaxed if no force is over 0.15 eV/Å. A learned potential proposes how the ions follow a strain or a field, and directions in which it slides are pinned. That can leave one cell's modulus a fifth too high. The moduli are Voigt's averages, an upper bound. Neighbours are counted within 1.32 times the cation's usual distance to its three nearest anions, and their means are over the cations. The mean bond length averages each kind of bond's median. The formation energy is from the elements' crystals and molecules, whose runs had their own cutoff and k-meshes, with no correction. The electrons' responses are plain r²SCAN's. The spectrum is of independent electrons on a finer mesh, with the empty bands raised by HSE06's shift. Tauc's line is fitted where α is 30,000 to 200,000 per cm, and no gap is given where it ends well below the cells' lowest transitions. The index is at 633 nm, from ε∞ in a finite field, with that spectrum's dispersion.", "check_against_measurements": {"summary": "Against measurements on dense films and bulk glasses of oxides and oxynitrides, this method's mean error, and its root-mean-square error in a change, were: density 1% low and 5% (45 cases); Young's modulus 18% low and 21% (29 cases); index 1% high and 3% (34 cases); dielectric constant κ 3% low and 37% (76 cases); Tauc gap 13% low and 23% (31 cases, and 1 with no value). Over amorphous materials of all sorts, they were 1% high and 2% for 50 bond lengths, and 1% high and 13% for 53 coordination numbers. No formation energy or thermal conductivity was compared.", "properties": {"density": {"bar": "met", "least_change_taken_as_resolved": "12%"}, "Young's modulus": {"bar": "missed, with an error in a change of 21% (23% among films), against a bar of 11% and 64% for predicting no change", "least_change_taken_as_resolved": "26%"}, "refractive index": {"bar": "missed, with an error in a change of 4.1% among films, against a bar of 3.5% and 19% for predicting no change", "least_change_taken_as_resolved": "7%"}, "dielectric constant κ": {"bar": "missed, with an error in a change of 37% (45% among films), against a bar of 15% and 90% for predicting no change", "least_change_taken_as_resolved": "57%"}, "Tauc gap": {"bar": "missed, with an error in a change of 23%, against a bar of 9% and 39% for predicting no change", "least_change_taken_as_resolved": "26%"}, "mean bond length": {"bar": "missed, with an error in a change of 2.7% among films, against a bar of 2% and 22% for predicting no change", "least_change_taken_as_resolved": "4%"}, "mean coordination number": {"bar": "missed, with an error in a change of 13% (15% among films), against a bar of 10% and 69% for predicting no change", "least_change_taken_as_resolved": "17%"}}}, "atoms_in_the_cell": {"Al": 2, "B": 10, "O": 64, "Si": 23}, "density_g_per_cm3": 2.175, "youngs_modulus_gpa": 53.234, "mean_coordination": 3.714, "mean_bond_length_angstrom": 1.564, "formation_energy_ev_per_atom": -2.869, "static_dielectric_constant": 3.843, "refractive_index": 1.475, "tauc_gap_ev": 7.896, "bulk_modulus_gpa": 34.011, "shear_modulus_gpa": 21.48, "electronic_dielectric_constant": 2.153, "hse06_gap_between_levels_at_gamma_ev": 6.699, "failures": [], "structure_from_the_learned_potential": {"cubic_cell_side_angstrom": 11.167, "positions_angstrom": {"Al": [[5.48, 6.984, 5.253], [10.655, 1.225, 4.316]], "B": [[2.883, 0.766, 6.12], [4.888, 8.668, 3.128], [4.189, 4.463, 4.779], [10.982, 4.384, 6.702], [0.31, 7.035, 9.637], [8.327, 7.768, 1.153], [10.574, 7.624, 0.55], [6.245, 0.468, 11.158], [9.394, 3.642, 1.791], [3.772, 7.356, 9.21]], "O": [[7.492, 11.091, 2.959], [9.303, 0.684, 10.457], [8.278, 8.898, 1.883], [3.029, 3.787, 4.634], [5.696, 9.274, 2.21], [5.152, 4.421, 3.852], [10.165, 4.8, 5.66], [5.103, 0.6, 0.726], [7.095, 6.658, 5.762], [1.017, 5.869, 9.664], [9.701, 2.342, 1.492], [7.476, 6.739, 1.362], [0.565, 5.453, 3.512], [6.592, 2.336, 3.322], [5.179, 7.456, 3.643], [3.755, 9.385, 3.476], [9.521, 4.095, 3.091], [0.377, 3.004, 4.465], [9.819, 9.893, 8.652], [0.388, 7.81, 10.786], [10.868, 7.253, 1.834], [5.924, 1.804, 7.596], [8.173, 0.751, 8.159], [8.963, 4.514, 0.84], [7.081, 10.636, 0.376], [8.974, 1.594, 4.316], [4.399, 8.523, 8.927], [3.723, 2.107, 10.326], [10.766, 7.368, 8.564], [10.998, 0.142, 5.602], [1.248, 9.391, 4.426], [3.055, 4.492, 10.412], [3.634, 6.364, 8.239], [10.751, 1.219, 8.347], [6.519, 1.355, 10.157], [4.432, 5.337, 5.885], [4.193, 1.001, 5.898], [1.687, 9.923, 1.885], [2.37, 10.712, 6.358], [3.222, 7.121, 10.448], [0.349, 0.643, 0.469], [10.695, 2.896, 10.359], [10.53, 3.828, 7.846], [2.119, 7.488, 2.903], [6.799, 8.117, 7.972], [9.108, 8.092, 6.78], [1.624, 2.734, 8.87], [9.28, 7.678, 0.159], [4.457, 2.922, 1.723], [0.534, 0.808, 3.037], [5.552, 10.397, 7.39], [5.911, 5.082, 8.032], [3.749, 3.702, 7.997], [7.708, 3.311, 8.807], [1.191, 4.374, 6.45], [7.078, 5.307, 10.362], [6.707, 0.614, 5.35], [2.646, 1.172, 1.446], [1.73, 5.686, 1.097], [8.29, 5.904, 8.055], [6.531, 4.384, 1.647], [2.007, 1.828, 6.067], [0.414, 9.075, 6.865], [4.748, 8.118, 6.316]], "Si": [[7.304, 4.882, 8.82], [2.251, 5.834, 10.741], [3.957, 1.732, 0.736], [5.677, 3.458, 2.626], [1.039, 6.471, 2.329], [3.04, 3.241, 9.403], [1.748, 3.249, 5.433], [7.812, 7.166, 7.103], [7.083, 1.812, 8.715], [5.626, 0.601, 6.541], [7.085, 9.986, 1.88], [10.666, 4.431, 4.15], [0.028, 2.699, 8.834], [2.208, 9.081, 3.182], [9.531, 0.284, 8.889], [7.472, 1.139, 4.014], [0.924, 10.165, 5.801], [1.303, 0.328, 1.743], [7.513, 5.251, 0.738], [10.292, 1.634, 0.143], [4.395, 5.119, 7.581], [10.291, 8.658, 7.713], [5.363, 8.802, 7.614]]}}, "structure_relaxed_by_dft": {"cubic_cell_side_angstrom": 11.183, "positions_angstrom": {"Al": [[5.48, 6.982, 5.266], [10.68, 1.233, 4.319]], "B": [[2.89, 0.776, 6.148], [4.89, 8.666, 3.123], [4.192, 4.477, 4.793], [10.994, 4.393, 6.722], [0.309, 7.037, 9.647], [8.331, 7.775, 1.145], [10.586, 7.62, 0.547], [6.268, 0.47, 11.157], [9.386, 3.638, 1.799], [3.787, 7.381, 9.221]], "O": [[7.473, 11.12, 2.927], [9.313, 0.674, 10.465], [8.287, 8.919, 1.864], [3.023, 3.817, 4.658], [5.704, 9.268, 2.2], [5.159, 4.426, 3.87], [10.178, 4.803, 5.671], [5.153, 0.647, 0.743], [7.092, 6.656, 5.786], [1.019, 5.867, 9.678], [9.666, 2.333, 1.485], [7.477, 6.747, 1.364], [0.577, 5.429, 3.505], [6.616, 2.357, 3.316], [5.173, 7.455, 3.657], [3.755, 9.389, 3.462], [9.542, 4.086, 3.099], [0.375, 3.005, 4.492], [9.831, 9.906, 8.65], [0.392, 7.803, 10.805], [10.876, 7.24, 1.834], [5.951, 1.807, 7.591], [8.212, 0.768, 8.148], [8.948, 4.518, 0.857], [7.075, 10.622, 0.343], [8.994, 1.579, 4.289], [4.412, 8.55, 8.933], [3.752, 2.132, 10.357], [10.788, 7.384, 8.574], [11.024, 0.163, 5.615], [1.264, 9.434, 4.44], [3.076, 4.515, 10.428], [3.671, 6.376, 8.255], [10.79, 1.219, 8.379], [6.543, 1.347, 10.145], [4.448, 5.35, 5.899], [4.203, 0.996, 5.911], [1.662, 9.933, 1.894], [2.366, 10.741, 6.392], [3.216, 7.145, 10.451], [0.335, 0.656, 0.485], [10.694, 2.901, 10.385], [10.548, 3.827, 7.866], [2.095, 7.5, 2.928], [6.807, 8.116, 7.996], [9.114, 8.091, 6.792], [1.627, 2.754, 8.917], [9.291, 7.669, 0.156], [4.438, 2.924, 1.764], [0.567, 0.846, 3.049], [5.59, 10.413, 7.383], [5.929, 5.068, 8.04], [3.752, 3.712, 8.011], [7.729, 3.315, 8.824], [1.189, 4.387, 6.471], [7.075, 5.313, 10.376], [6.715, 0.626, 5.332], [2.661, 1.141, 1.427], [1.742, 5.699, 1.101], [8.305, 5.908, 8.074], [6.505, 4.39, 1.633], [2.03, 1.853, 6.104], [0.402, 9.09, 6.862], [4.769, 8.133, 6.323]], "Si": [[7.319, 4.883, 8.838], [2.257, 5.851, 10.758], [3.971, 1.74, 0.75], [5.678, 3.469, 2.637], [1.034, 6.471, 2.337], [3.054, 3.255, 9.428], [1.748, 3.261, 5.458], [7.82, 7.167, 7.121], [7.111, 1.815, 8.711], [5.645, 0.606, 6.534], [7.082, 9.996, 1.86], [10.681, 4.43, 4.159], [0.032, 2.708, 8.863], [2.201, 9.096, 3.188], [9.558, 0.282, 8.895], [7.483, 1.142, 3.993], [0.927, 10.193, 5.82], [1.303, 0.331, 1.745], [7.503, 5.258, 0.74], [10.287, 1.633, 0.147], [4.412, 5.125, 7.597], [10.303, 8.664, 7.716], [5.382, 8.822, 7.625]]}}, "run_times": ["melt and quench on the learned potential PET-MAD-S 1.6 (with VASP's single points, to correct its pressure), 4 runs (99 to 102 atoms): 5,881 to 7,970 s each on 4 vCPUs (AMD EPYC).", "r²SCAN+rVV10 relaxation in VASP, 6 runs (99 to 102 atoms): 185 to 566 s each on 16 vCPUs (AMD EPYC, Intel Xeon).", "r²SCAN response to a field in VASP, 4 runs (99 to 102 atoms): 909 to 1,638 s each on 16 vCPUs (AMD EPYC, Intel Xeon).", "r²SCAN+rVV10 force constants in VASP, 4 runs (99 to 102 atoms): 393 to 740 s each on 16 vCPUs (AMD EPYC, Intel Xeon).", "r²SCAN+rVV10 elastic constants in VASP, 6 runs (99 to 102 atoms): 566 to 1,283 s each on 16 vCPUs (AMD EPYC, Intel Xeon).", "HSE06 levels in VASP, 4 runs (99 to 102 atoms): 148 to 385 s each on 16 vCPUs (AMD EPYC, Intel Xeon).", "r²SCAN optical spectrum in VASP, 4 runs (99 to 102 atoms): 466 to 612 s each on 16 vCPUs (AMD EPYC).", "melt and quench on the learned potential PET-MAD-S 1.6, 2 runs (99 atoms): 4,482 to 7,156 s each on 4 vCPUs (AMD EPYC).", "r²SCAN response to a field in VASP (again, by damped steps, as the Born charges had missed their sum rule), 2 runs (99 to 102 atoms): 1,038 to 1,819 s each on 16 vCPUs (AMD EPYC, Intel Xeon)."]}